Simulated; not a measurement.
{"formula": "RuCuAl2", "space_group": "Cmme", "property": "Bader charges", "method": {"name": "r²SCAN, with Bader's analysis of the density", "program": "our DFT code", "known_error": "In our tests on over 100 crystals, our DFT code's and VASP's mean charges of an element differed by 0.01 e in the median, and by about 0.3 e at most, in perchlorates, where our DFT code's match a calculation with all the electrons."}, "notes": ["A Bader charge is not an oxidation state: in a salt it's usually smaller, and in an alloy it also counts how the atoms share the space.", "Our own script averages the atoms' charges, and gives any maximum of the density on a bond between two like atoms of a non-metal or metalloid to those atoms.", "Electrons between the atoms, as in an electride, count as an atom's unless the density has a maximum there."], "values": {"mean_charges_e": {"Ru": -2.93, "Cu": -0.75, "Al": 1.84}, "mean_basin_volumes_Å3": {"Ru": 25.7, "Cu": 14.8, "Al": 6.1}}, "structure": {"cell": {"a": 5.07, "b": 8.133, "c": 5.116}, "sites": [["Ru", "4g", 0, 0.25, 0.3137], ["Cu", "4a", 0.25, 0, 0], ["Al", "4b", 0.25, 0, 0.5], ["Al", "4g", 0, 0.25, 0.8164]], "relaxed_in": "r²SCAN", "starting_structure": "a calculated one, made by putting other elements into a structure from the Materials Project or the Crystallography Open Database and relaxing it with the learned potential PET-OMat"}, "ground_state": {"method": "r²SCAN", "program": "our DFT code", "energy_above_hull_meV_per_atom": 54, "magnetic_order": "none"}, "run_times": {"this_property": ["Our DFT code, r²SCAN single point with Bader charges (8 atoms, 896 k-points): 33 s on 4 vCPUs (AMD EPYC)."]}}